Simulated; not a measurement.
{"formula": "Ag4TeO5", "space_group": "I4/m", "property": "Raman spectrum", "method": {"name": "harmonic modes at Γ, from force constants and Raman tensors by perturbation theory in r²SCAN, with Placzek's formula for a powder's areas at 532 nm and 300 K, off resonance", "program": "The DFT code, with our own scripts for the modes, their symmetries and their areas", "known_error": "In our tests on 40 insulators, half of 110 measured Raman lines were met within 1.4%, and nine in ten within 7%."}, "notes": ["Strongest means of largest area. Widths aren't calculated, and a narrow line may stand taller.", "Only a few kinds of bond are examined in naming a mode's motion, so it may also stretch others.", "The values leave out spin–orbit coupling.", "The remaining notes are on the crystal's structure and ground state.", "r²SCAN puts Cu's and Ag's filled d levels too high, so such a compound's gap is typically 0.8 to 1.5 eV too narrow, and can close."], "caution": "Some of these results are doubtful; see the notes after them.", "values": {"lines_allowed_by_symmetry": 10, "strongest_line_cm-1": null, "strongest_line_percent_of_area": null, "strongest_line_efficiency_1e-9_per_cm_per_sr": null, "total_efficiency_1e-9_per_cm_per_sr": null, "lines": [{"frequency_cm-1": 78, "symmetry": "Ag", "area_percent_of_strongest": null, "kinetic_energy_and_motion": "Ag 95%"}, {"frequency_cm-1": 79, "symmetry": "Eg", "area_percent_of_strongest": null, "kinetic_energy_and_motion": "Ag 97%"}, {"frequency_cm-1": 86, "symmetry": "Bg", "area_percent_of_strongest": null, "kinetic_energy_and_motion": "Ag 100%"}, {"frequency_cm-1": 101, "symmetry": "Ag", "area_percent_of_strongest": null, "kinetic_energy_and_motion": "Ag 89%"}, {"frequency_cm-1": 120, "symmetry": "Bg", "area_percent_of_strongest": null, "kinetic_energy_and_motion": "Ag 99%"}, {"frequency_cm-1": 177, "symmetry": "Ag", "area_percent_of_strongest": null, "kinetic_energy_and_motion": "O 84%, Ag 16%"}, {"frequency_cm-1": 353, "symmetry": "Eg", "area_percent_of_strongest": null, "kinetic_energy_and_motion": "O 97%"}, {"frequency_cm-1": 414, "symmetry": "Bg", "area_percent_of_strongest": null, "kinetic_energy_and_motion": "O 99%"}, {"frequency_cm-1": 535, "symmetry": "Bg", "area_percent_of_strongest": null, "kinetic_energy_and_motion": "O 100%; stretches Te–O"}, {"frequency_cm-1": 633, "symmetry": "Ag", "area_percent_of_strongest": null, "kinetic_energy_and_motion": "O 100%; stretches Te–O"}], "optical_modes_by_where_symmetry_allows_them": {"Raman": "4Ag + 4Bg + 2Eg", "infrared": "3Au + 5Eu", "neither Raman nor infrared": "2Bu"}, "mean_electronic_permittivity": null}, "structure": {"cell": {"a": 8.395, "c": 3.901}, "sites": [["Ag", "8h", 0.142, 0.3822, 0], ["Te", "2a", 0, 0, 0], ["O", "2b", 0, 0, 0.5], ["O", "8h", 0.0848, 0.7866, 0]], "relaxed_in": "r²SCAN", "starting_structure": "a calculated one from the Alexandria database"}, "ground_state": {"method": "r²SCAN", "program": "dft", "energy_above_hull_meV_per_atom": 18, "magnetic_order": "none"}, "notes_on_the_results": {"notes": ["In r²SCAN the crystal has almost no gap, so any laser would be in resonance.", "In r²SCAN the least direct gap is only 0.28 eV, under our limit of 0.7 eV, below which a response of third order depends strongly on the gap, and may not be converged. So the lines' areas, the permittivity and any longitudinal frequency are unsettled, and nothing that rests on them counts as a value.", "By the unsettled areas, the line of largest area, at 633 cm⁻¹ and of symmetry Ag, has an efficiency of 113898 × 10⁻⁹ per cm and steradian, and 36% of the area of all the lines. Together, they have 318653 × 10⁻⁹ per cm and steradian.", "The line at 78 cm⁻¹ is 88% as strong as the strongest, so a small error could make them change places.", "In the vibration at 633 cm⁻¹, with the largest move of an atom taken as 0.1 Å, the first-order changes of length include 0.00 to +0.10 Å for Te–O (1.93 to 1.95 Å long, and changing most at 1.93) and −0.05 to −0.01 Å for Ag–O (2.31 to 2.57 Å long, and changing most at 2.31).", "For the three strongest lines by the unsettled areas, the sites with at least 15% of the kinetic energy are: O2 (100%) in the Ag line at 633 cm⁻¹; Ag (95%) in the Ag line at 78 cm⁻¹; O2 (84%) and Ag (16%) in the Ag line at 177 cm⁻¹. An element's sites are numbered in the structure's order.", "With a least direct gap of only 0.28 eV in r²SCAN, the Raman strengths are rough, and in our test a gap of 1.2 eV gave ZnO the wrong strongest line. They grow fast as a gap narrows, so any error in the gap shows in them, and a laser of 2.33 eV that is near the real gap, or above it, gives other strengths, by resonance.", "A separate calculation of its harmonic spectrum, by frozen waves, found no imaginary mode at its own wavevectors.", "The remaining notes are on the crystal's structure and ground state.", "Another structure of this formula, one from the Materials Project in space group C2/c, lies 8 meV per atom below the crystal."]}, "run_times": {"this_property": ["r²SCAN DFPT Γ-point phonons with their ground state (10 atoms, 320 k-points): 44 s on 16 vCPUs (AMD EPYC).", "r²SCAN DFPT Raman tensors and χ⁽²⁾ with their ground state (10 atoms, 81 k-points, 648-point k-mesh for the density and further k-points of its own for the field's response): 4.1 min on 16 vCPUs (AMD EPYC).", "Together these used 77 vCPU-minutes."]}}